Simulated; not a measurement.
{"formula": "Ba3Se4I2", "space_group": "C2/c", "property": "surface energy and band edges", "of": {"face": "(1 1 -1)", "terminations": ["I, with Se at 0.27 Å beneath it as cut", "I, with Ba at 0.86 Å beneath it as cut"]}, "method": {"name": "r²SCAN+rVV10 on a slab, with HSE06 for the band edges that are marked so", "program": "dft", "known_error": "In our tests on ten faces, ionisation energies were on average 0.4 eV off in HSE06 and 0.8 in r²SCAN, and up to 1.1 and 1.7 too low (MgO), and seven faces' affinities 0.3 and 0.4 eV off on average, and up to 0.9 and 1.2; the surface energy is untested."}, "notes": ["The slab's two sides differ, so its energy and stress are their means, and any pair of numbers is in the order of the terminations.", "The slab is bare and stoichiometric. A learned potential (PET-OMat) chose its cut and starting positions, from which r²SCAN+rVV10 relaxed it, with its middle held. A reconstruction may have been missed.", "The values leave out spin–orbit coupling.", "The remaining notes are on the crystal's structure and ground state.", "The gap in r²SCAN+rVV10 is typically 20 to 30% too narrow, by our tests."], "structure": {"cell": {"a": 15.176, "b": 10.429, "c": 8.385, "beta": 103.35}, "sites": [["Ba", "4e", 0, 0.1645, 0.25], ["Ba", "8f", 0.1727, 0.4041, 0.7436], ["Se", "8f", 0.0374, 0.3986, 0.9995], ["Se", "8f", 0.1968, 0.295, 0.3857], ["I", "8f", 0.1325, 0.0983, 0.928]], "relaxed_in": "r²SCAN+rVV10", "starting_structure": "a calculated one from the Open Quantum Materials Database", "slab": {"atoms": 54, "thickness_A": 19.0, "surface_cell": {"a": 9.21, "b": 11.21, "gamma": 81.3}}}, "values": {"mean_surface_energy_J_per_m2": 0.38, "ionisation_energy_eV": [4.77, 4.96], "electron_affinity_eV": [2.86, 3.04], "ionisation_energy_hse06_eV": [5.1, 5.26], "electron_affinity_hse06_eV": [2.57, 2.73], "mean_tensile_surface_stress_averaged_over_directions_N_per_m": 0.4, "outer_atoms_move_out_from_slab_middle_A": [{"I": -0.06}, {"I": -0.21}]}, "ground_state": {"method": "r²SCAN+rVV10", "program": "dft", "energy_above_hull_meV_per_atom": 0, "magnetic_order": "none"}, "notes_on_the_results": {"notes": ["The cut breaks 5.9 Ba–Se (3.23 to 3.35 Å) and 3.9 Ba–I (3.52 to 3.78 Å) bonds per nm², besides 2.0 Ba–I (4.11 Å) contacts, for the two new faces together."]}, "run_times": {"this_property": ["The learned potential PET-OMat, first guess at the structure, which DFT may not use (18 atoms): 10 s on 4 vCPUs (Intel Xeon).", "The learned potential PET-OMat, screening and relaxations of candidate slabs, 3 runs (at most 128 atoms): from 78 s (1 face) to 5.9 min (15 faces) on 16 vCPUs, summing to 8.7 min.", "r²SCAN+rVV10 single point, 21 runs: from 20 s (36 atoms, 16 k-points) to 13 min (108 atoms, 15 k-points, cell with vacuum) on 16 vCPUs, summing to 52 min.", "r²SCAN+rVV10 single point, 3 runs (18 atoms): from 42 s (3×3×3 k-mesh) to 52 s (24 k-points) on 4 vCPUs (Intel Xeon), summing to 2.3 min.", "r²SCAN+rVV10 relaxation in a fixed cell, 9 runs (cell with vacuum): from 43 s (36 atoms, 4 k-points, 5 steps) to 6.4 min (54 atoms, 20 k-points, 4 steps) on 16 vCPUs (Intel Xeon), summing to 20 min.", "r²SCAN+rVV10 single point with band energies, 3 runs (54 atoms, cell with vacuum): from 65 s (9 k-points, bands at 14 k-points) to 5.4 min (9 k-points, bands at 17 k-points) on 16 vCPUs, summing to 9.0 min.", "r²SCAN+rVV10 single point with band energies, 2 runs (18 atoms, bands at 1 k-point): 27 s (12 k-points) and 33 s (18 k-points) on 4 vCPUs (Intel Xeon).", "HSE06 single point with band energies (18 atoms, 18 k-points, bands at 2 k-points): 35 s on 32 vCPUs (Intel Xeon).", "HSE06 single point, 4 runs (36 atoms, cell with vacuum): from 1.7 min to 4.3 min (both of those: 4 k-points) on 16 vCPUs, summing to 11 min.", "Together these used 28 vCPU-hours.", "These runs were for 6 cuts of its faces together."]}}